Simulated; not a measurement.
{"formula": "NdAlO3", "space_group": "R-3c", "property": "the electronic and static permittivities, Born charges and optical vibrations at Γ", "method": {"name": "the dielectric response, starting from the crystal as relaxed in PBEsol", "program": "our DFT code", "run_in": "PBEsol", "as_run": ["Our DFT code calculated the response to a field and the vibrations at Γ by perturbation theory in PBEsol, for the relaxed crystal."], "by_quantity": ["birefringence: PBEsol, of the electrons alone, at long wavelengths; in size", "refractive index: PBEsol, of the electrons alone, at long wavelengths"], "in_general": "Perturbation theory gives the electronic permittivity and, except in most magnets, the Born charges. Where it can't take the ground state's functional, another stands in. Harmonic vibrations give the ions' part. Against measurements, r²SCAN's electronic permittivity was typically 5% off (HSE06's 2%), at worst 31% high or 66% low, and the top frequency 3%. Across 120 crystals, r²SCAN's static permittivity was typically 4% off below 20, and 21% above. Our DFT code gives the electrons' response and force constants. A repeat uses VASP. Our own scripts take slopes where runs give only forces or Berry phases, impose symmetry and sum rules, find the modes, and apply Gonze and Lee's formulas.", "caveats": ["Our PAW files hold the 4f electrons of Nd in the core, as those of a trivalent ion, so its 4f moments and levels are left out unless a method treats that shell by name."]}, "notes": ["Our DFT code calculated the response to a field and the vibrations at Γ by perturbation theory in PBEsol, for the relaxed crystal."], "structure": {"cell": {"a": 5.328, "c": 12.863}, "sites": [["Nd", "6a", 0, 0, 0.25], ["Al", "6b", 0, 0, 0], ["O", "18e", 0.4482, 0, 0.25]], "relaxed_in": "PBEsol", "starting_structure": "a calculated one from the Materials Project"}, "values": {"electronic_permittivity": 4.61, "static_permittivity": 24.5, "refractive_index": 2.148, "birefringence": 0.031, "lowest_optical_vibration_at_Γ_in_cm⁻¹": 47, "highest_vibration_at_Γ_without_the_longitudinal_shift_in_cm⁻¹": 756, "highest_vibration_at_Γ_with_the_longitudinal_shift_in_cm⁻¹": 756}, "notes_on_the_results": {"notes": ["Electronic permittivity ε∞, with the ions held: 4.66 in the plane of a and b and 4.52 along c, with a mean of 4.61. Well below the gap and above the vibrations, the mean gives a refractive index of 2.148, and the birefringence is 0.031, with the lower index for a field along c.", "Born charges in e, as means over directions: Nd +4.22, Al +2.95, O −2.39.", "Static permittivity, with the ions free and the cell held: 20.1 in the plane of a and b and 33.2 along c, with a mean of 24.5. Of the 19.9 that the ions add to the mean, 8.23 comes from the vibration at 144 cm⁻¹ (kinetic energy 55% O, 33% Nd and 12% Al), 6.73 from that at 198 cm⁻¹ (56% O, 29% Nd and 15% Al) and 3.18 from that at 429 cm⁻¹ (57% Al and 43% O). The polar vibrations' mean frequency, weighted by what each adds and taken over inverse squares, is 183 cm⁻¹.", "Optical vibrations at Γ, without the longitudinal shift, run from 47 to 756 cm⁻¹, and number 27. The lowest one's kinetic energy is 81% O and 19% Nd, and the highest one's 100% O. With the field that a long polar wave brings, the polar vibrations reach 745 cm⁻¹ at most, so the highest frequency is still the 756 of one that isn't polar."]}, "run_times": {"this_calculation": ["Our DFT code, PBEsol DFPT Γ-point phonons, permittivity and Born charges with their ground state (10 atoms, 108 k-points, 144-point k-mesh for the field's response in a reduced basis): 77 s on 4 vCPUs (AMD EPYC)."]}}